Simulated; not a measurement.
{"subject": "Diffusion of one Mo adatom on two layers of pseudomorphic Nb on Mo(110)", "series": ["Adatoms on two layers of pseudomorphic Nb on Mo(110), in which the adatom changes", "Mo adatoms on Mo(110), with a pseudomorphic cap beneath them, in which the cap changes"], "substrate": "The cell has Mo₄₈Nb₃₂ and one adatom, in 10.89 × 10.89 Å at 109°, and is 24.4 Å high. It was cut from the bcc crystal (a = 3.143 Å in r²SCAN+rVV10), with close-packed rows along x, and its lowest 32 atoms are held. The added element's arrangement is a chosen model, begun on the sites that continue the metal's own stacking, and wasn't compared with others, such as mixed, clustered or misfitted ones. The clean slab was relaxed in each semilocal method, also from one random shake, which found nothing lower by over 0.02 eV. No other reconstruction was tried, whatever the real face does.", "method": {"r²SCAN+rVV10": "Plane-wave PAW in the DFT code, with a cutoff of 450 eV (the middle of a smooth one), 3 × 3 k-points centred on Γ, Gaussian smearing of 0.15 eV extrapolated to zero, and a dipole correction. Spin is collinear, with a free moment. Each site and saddle is converged to 0.03 eV/Å on DFT's own forces, and each saddle's DFT curvature along its path is negative or nearly zero, unless a doubt says otherwise. Forces had an SCF tolerance of 1e-6 eV an atom, which is looser than the default. Each energy had the default, and the program's search for lower electronic states.", "PBEsol": "Converged in the same way at its own lattice constant (-0.4%), with a cutoff of 420 eV. Its points began at r²SCAN+rVV10's, and it had no search of its own for other sites or paths.", "RPBE": "Converged in the same way at its own lattice constant (+1.0%), with a cutoff of 420 eV. Its points began at r²SCAN+rVV10's, and it had no search of its own for other sites or paths.", "search": "The learned potential PET-MAD-S v1.6.0 and then PET-OMat-S v1.0.0, corrected to this case's 12 r²SCAN+rVV10 points, proposed the structures. From 6 unlike places it found 1 site and traced 2 paths between sites, and 2 exchanges with one surface atom, of which DFT followed the lowest if it came within about 0.6 eV of the hops. Every energy here is DFT's, but which sites a saddle joins, and the stability of each point in other directions, rest on that corrected potential. An exchange that DFT didn't follow can still end far below the adatom's lowest site.", "left_out": "The energies have no zero-point or thermal part, and no spin–orbit coupling. The cell is neutral, and the surface has no defects but those named."}, "known_errors": ["No measurement on a strained, capped, alloyed or partly covered metal was compared. Against 87 measured barriers on flat faces, mostly of metals, r²SCAN+rVV10's median error is 26% (0.08 eV), more often too high than too low, which misses our mark of 20%. Between cases that share an adatom or a substrate and differ by over 0.1 eV, it has the right order in 169 of 186 pairs, with a mean error of 47% of the mean difference. The measurements have errors too, and those of different laboratories sometimes differ severalfold. On the 67 that all three have, the median errors are 25% in r²SCAN+rVV10, 26% in PBEsol and 19% in RPBE.", "Against 26 measured adsorption energies of metal atoms, nearly all on metals, r²SCAN+rVV10's median error is 26% (0.53 eV; always guessing the measured median gives 15%), and it binds too strongly in 21. That misses our mark of 10%.", "A harder search from other starts, begun on another potential, was made for 24 random cases of this sort. It changed none of 31 barriers by over 0.03 eV, and 2 more had a value in only one of the searches. Rearranged structures are only met by chance, and it met one over 0.1 eV below the usual search's lowest in 1 of those cases. In one its lowest site was 1.6 eV (20%) higher.", "In 15 random cases on flat metals, two more layers with a finer k-mesh and more vacuum changed barriers by a mean of 0.01 eV (2% of their mean size) and at most 0.03 eV, and adsorption energies by a mean of 0.04 eV (1% or less of their mean size) and at most 0.14 eV. In 1 case the larger cell gave no barrier. In one more the two cells' lowest sites were unlike structures, 2.8 eV apart.", "In 11 random cases on flat metals, a wider cell changed barriers by a mean of 0.01 eV (3% of their mean size) and at most 0.07 eV, and adsorption energies by a mean of 0.04 eV (1% of their mean size) and at most 0.11 eV. In one more the two cells' lowest sites were unlike structures, 1.1 eV apart."], "meanings": "An adsorption energy is from the clean slab and the free atom, and is negative where the atom binds. A barrier for hopping is the highest saddle on the lowest route that was found from the adatom's lowest site to a copy of it, less that site's energy. A structure counts as rearranged, and not as a site, if an atom of the slab has left its place, or if the adatom lies over 2 Å below where it would touch the slab from above (by covalent radii).", "energies_eV": {"barrier for hopping, in the easiest direction": {"r²SCAN+rVV10": 0.275, "PBEsol": 0.297, "RPBE": 0.271}, "adsorption energy": {"r²SCAN+rVV10": -3.805, "PBEsol": -4.892, "RPBE": -3.758}}, "agreement_between_methods": ["The barrier for hopping spans 0.026 eV among these 3 methods, or 9% of their mean size.", "The adsorption energy spans 1.134 eV among these 3 methods, or 27% of their mean size.", "They agree on the sign of each energy that more than one of them gives."], "rates_per_second": {"about": "At 25, 100, 250 and 400 °C, for crossing one copy of that saddle from the site that its barrier counts from, by transition-state theory with no tunnelling or recrossing. Every method takes r²SCAN+rVV10's prefactors, which treat the adatom alone, on a held slab, as a quantum harmonic oscillator. The prefactors haven't been checked against measurements, and an error of 0.1 eV in a barrier changes a rate 49-fold at 25 °C and 5.6-fold at 400 °C.", "hopping, in the easiest direction": {"prefactor": "1.8e12, 1.8e12, 1.8e12, 1.8e12 (from vibrations of 1.5, 3.6 and 6.3 THz at the site, and 3.3 and 5.8 THz across the saddle)", "r²SCAN+rVV10": "4.1e7, 3.5e8, 4.1e9, 1.6e10", "PBEsol": "1.8e7, 1.8e8, 2.5e9, 1.1e10", "RPBE": "4.8e7, 4.0e8, 4.5e9, 1.7e10", "fastest_over_slowest": "2.8, 2.2, 1.8, 1.6"}}, "routes_in_r²SCAN+rVV10": {"barrier for hopping, in the easiest direction": "Routes of this height span the whole plane. On the corrected potential one of them has 1 move, of 2.7 Å, and advances by (0.9, -2.6) Å."}, "sites_and_saddles_in_r²SCAN+rVV10": {"lowest site": {"place": "a long bridge (the lattice's own site)", "nearest_neighbours_A": "2 Nb at 2.43, 1 Nb at 2.80, 1 Nb at 2.81", "height_over_the_clean_slab's_outermost_atom_A": 1.73, "most_displaced_atom_of_the_slab": "Nb, by 0.11 Å", "adatom's_Bader_charge_e": -0.42, "adatom's_Hirshfeld_moment_muB": 0.0, "change_in_the_work_function_eV": -0.32, "atoms_around_the_adatom_A": "Mo 0.00 0.00 0.00; Nb 0.92 1.32 -1.83; Nb -0.94 -1.31 -1.83; Nb 1.85 -1.31 -1.65; Nb -1.86 1.32 -1.65; Nb -0.01 0.00 -4.19"}, "saddle of the hop": {"energy_over_the_lowest_site_eV": 0.275, "place": "a short bridge", "nearest_neighbours_A": "2 Nb at 2.39", "height_over_the_clean_slab's_outermost_atom_A": 1.8, "most_displaced_atom_of_the_slab": "Nb, by 0.14 Å", "adatom's_Bader_charge_e": -0.38, "adatom's_Hirshfeld_moment_muB": 0.6, "cell's_moment_muB": 0.65, "change_in_the_work_function_eV": -0.32, "adatom's_rough_share_of_the_motion_along_the_path": 0.94, "atoms_around_the_adatom_A": "Mo 0.00 0.00 0.00; Nb -1.45 0.00 -1.90; Nb 1.45 0.00 -1.90; Nb -0.41 -2.52 -1.74; Nb 0.41 2.52 -1.73; Nb -2.33 2.62 -1.76; Nb 2.33 -2.62 -1.76"}}, "clean_surface": {"work_function_eV": {"r²SCAN+rVV10": 4.85, "PBEsol": 4.76, "RPBE": 4.51}, "top_layer's_d_band_centre_from_the_Fermi_level_eV": {"r²SCAN+rVV10": {"Nb": 0.97}}}, "free_atom": {"moment_muB": {"r²SCAN+rVV10": 6.0, "PBEsol": 6.0, "RPBE": 6.0}}, "run_times": ["r²SCAN+rVV10 relaxation of a bulk metal in the DFT code (1 atoms): 9 s on 8 vCPUs (AMD EPYC).", "r²SCAN+rVV10 relaxation of a clean slab (80 atoms): 696 s on 16 vCPUs (AMD EPYC).", "search for sites and paths on the learned potential PET-MAD-S v1.6.0 (81 atoms): 261 s on 8 vCPUs (AMD EPYC).", "r²SCAN+rVV10 single points that steer the search in the DFT code, 3 runs (81 atoms): 298 to 673 s each on 16 vCPUs (AMD EPYC, Intel Xeon).", "search for sites and paths on the learned potential PET-OMat-S v1.0.0, corrected to the DFT points so far, 2 runs (81 atoms): 283 to 290 s each on 8 vCPUs (AMD EPYC).", "r²SCAN+rVV10 points that settle a minimum, and its search for lower states, in the DFT code (81 atoms): 1,614 s on 16 vCPUs (AMD EPYC).", "r²SCAN+rVV10 points that settle a saddle, and its search for lower states, in the DFT code (81 atoms): 1,205 s on 16 vCPUs (AMD EPYC).", "r²SCAN+rVV10 single point of a clean slab, with the search for lower states, in the DFT code (80 atoms): 471 s on 16 vCPUs (AMD EPYC).", "r²SCAN+rVV10 states of a free atom in the DFT code (1 atoms): 25 s on 8 vCPUs (AMD EPYC).", "r²SCAN+rVV10 single points for the adatom's vibrations in the DFT code, 2 runs (81 atoms): 374 to 1,228 s each on 16 vCPUs (AMD EPYC).", "PBEsol relaxation of a bulk metal in the DFT code (1 atoms): 7 s on 8 vCPUs (AMD EPYC).", "PBEsol relaxation of a clean slab, 2 runs (80 atoms): 24 to 257 s each on 16 vCPUs (AMD EPYC).", "PBEsol single point of a clean slab, with the search for lower states, in the DFT code (80 atoms): 230 s on 16 vCPUs (AMD EPYC).", "PBEsol states of a free atom in the DFT code (1 atoms): 10 s on 8 vCPUs (AMD EPYC).", "PBEsol points that settle a minimum, and its search for lower states, in the DFT code (81 atoms): 547 s on 16 vCPUs (AMD EPYC).", "PBEsol points that settle a saddle, and its search for lower states, in the DFT code (81 atoms): 694 s on 16 vCPUs (AMD EPYC).", "RPBE relaxation of a bulk metal in the DFT code (1 atoms): 7 s on 8 vCPUs (AMD EPYC).", "RPBE relaxation of a clean slab, 2 runs (80 atoms): 29 to 283 s each on 16 vCPUs (AMD EPYC).", "RPBE single point of a clean slab, with the search for lower states, in the DFT code (80 atoms): 244 s on 16 vCPUs (AMD EPYC).", "RPBE states of a free atom in the DFT code (1 atoms): 9 s on 8 vCPUs (AMD EPYC).", "RPBE points that settle a minimum, and its search for lower states, in the DFT code (81 atoms): 647 s on 16 vCPUs (AMD EPYC).", "RPBE points that settle a saddle, and its search for lower states, in the DFT code (81 atoms): 2,157 s on 16 vCPUs (Intel Xeon)."]}